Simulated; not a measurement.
{"formula": "Ba5TeS4", "space_group": "C2/m", "property": "quasiparticle band gap", "method": {"name": "G₀W₀ from r²SCAN, without phonons or spin–orbit coupling, but for the values that name the coupling", "program": "dft", "known_error": "In our tests on 16 semiconductors with heavy atoms, none an oxide, G₀W₀ from r²SCAN missed the measured band gap by 0.2 eV on average without spin–orbit coupling, and by 0.13 with it."}, "notes": ["For the gap with spin–orbit coupling, each band edge is moved as the coupling moves it in r²SCAN.", "Excitons absorb light below this gap: by some tens of meV in a covalent semiconductor, by up to several tenths of an eV in an oxide, and by 1 to 4 eV where molecular ions or separate groups, such as NO₂⁻ or VO₄³⁻, hold them.", "The DFT code gives the quasiparticle levels, and our own scripts extrapolate them in plane waves and k-points and interpolate them onto a denser mesh of k-points.", "Coordinates of k are in the reciprocal axes of the conventional cell."], "values": {"band_gap_eV": 3.25, "gap_type": "indirect", "valence_top_at": "Γ", "conduction_bottom_at": "zone-boundary point k = (0.5, 0.5, 0)", "least_direct_gap_eV": 3.41, "least_direct_gap_at": "zone-boundary point k = (1, 0, 0)", "numerical_error_eV": 0.06, "quasiparticle_weight_at_valence_top": 0.78, "quasiparticle_weight_at_conduction_bottom": 0.82, "gap_between_the_same_states_in_r²SCAN_eV": 2.05, "gap_between_the_same_states_with_bare_exchange_eV": 7.9, "band_gap_with_spin_orbit_eV": 3.14, "least_direct_gap_with_spin_orbit_eV": 3.31}, "structure": {"cell": {"a": 15.266, "b": 4.602, "c": 11.308, "beta": 119.46}, "sites": [["Ba", "2a", 0, 0, 0], ["Ba", "4i", 0.2048, 0, 0.8124], ["Ba", "4i", 0.3913, 0, 0.6101], ["Te", "2c", 0, 0, 0.5], ["S", "4i", 0.2019, 0, 0.2937], ["S", "4i", 0.4029, 0, 0.0996]], "relaxed_in": "r²SCAN+rVV10", "starting_structure": "a calculated one from the Alexandria database"}, "ground_state": {"method": "r²SCAN+rVV10", "program": "dft", "energy_above_hull_meV_per_atom": 28, "band_gap_eV": 2.0, "band_gap_with_spin_orbit_eV": 1.89, "magnetic_order": "none"}, "notes_on_the_results": {"notes": ["G₀W₀ starts from r²SCAN without rVV10, whose gap on this structure is 2.05 eV.", "On 24 k-points, with the screening and the empty bands cut off at 100 eV, G₀W₀'s gap is an unconverged 3.04 eV. Extrapolating the mesh, from 9 and 24 points, changes that by 0.00 eV. Extrapolating the basis, by runs with harder PAW files and cutoffs of up to 260 eV on a coarser mesh, and by a remainder that is fitted to higher cutoffs in small cells, changes it by +0.21 eV. The numerical error is about ±0.06 eV, mostly from the basis."]}, "run_times": {"this_property": ["G₀W₀@r²SCAN quasiparticle energies with their ground state, 3 runs (10 atoms): from 26 s (4 k-points, 830 bands, 100 eV screening cutoff) to 42 s (4 k-points, 890 bands, 105 eV screening cutoff) on 4 vCPUs (Intel Xeon), summing to 1.8 min.", "G₀W₀@r²SCAN quasiparticle energies with their ground state, 2 runs (10 atoms): 41 s (4 k-points, 1,709 bands, 165 eV screening cutoff) and 43 s (24 k-points, 830 bands, 100 eV screening cutoff) on 16 vCPUs (Intel Xeon).", "G₀W₀@r²SCAN quasiparticle energies with their ground state (10 atoms, 4 k-points, 3,337 bands, 260 eV screening cutoff): 88 s on 60 vCPUs (Intel Xeon).", "r²SCAN+rVV10 single point with band energies (10 atoms, 30 k-points, bands at 8 k-points): 15 s on 4 vCPUs (Intel Xeon).", "r²SCAN single point, 2 runs (10 atoms): 11 s (30 k-points) and 18 s (108 k-points) on 4 vCPUs (AMD EPYC).", "r²SCAN single point with band energies (10 atoms, 30 k-points, bands at 64 k-points): 26 s on 16 vCPUs (Intel Xeon).", "r²SCAN single point with band energies (10 atoms, 30 k-points, bands at 32 k-points): 18 s on 4 vCPUs (AMD EPYC).", "r²SCAN+SOC single point with band energies (10 atoms, 30 k-points, with a search for the band edges over many further k-points): 23 s on 16 vCPUs (Intel Xeon).", "Together these used 2.2 vCPU-hours."]}}